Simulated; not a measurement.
{"formula": "Nb6RuPd", "space_group": "Pm-3", "property": "Mössbauer parameters", "of": {"nucleus": "99Ru"}, "method": {"name": "r²SCAN", "program": "dft", "known_error": "In our tests its isomer shifts missed 11 measured ones by 0.06 mm/s on average, of a range of 1.9."}, "notes": ["The parameters are for atoms at rest. Velocities are for the γ ray of 89.4 keV.", "The isomer shift is against Ru metal, from the density at the nucleus by a straight line that is fitted to the measured shifts of 11 sites. Four of those are complex ions, which we calculated in salts of our own choice."], "values": {"sites": {"Ru": {"isomer_shift_mm_per_s": 0.16, "quadrupole_coupling_mm_per_s": 0}}}, "structure": {"cell": {"a": 5.159}, "sites": [["Nb", "6f", 0.2471, 0, 0.5], ["Ru", "1a", 0, 0, 0], ["Pd", "1b", 0.5, 0.5, 0.5]], "relaxed_in": "r²SCAN", "starting_structure": "a calculated one, made by putting other elements into a structure from the Materials Project or the Crystallography Open Database and relaxing it with the learned potential PET-OMat"}, "ground_state": {"method": "r²SCAN", "program": "dft", "energy_above_hull_meV_per_atom": 15, "magnetic_order": "none"}, "notes_on_the_results": {"notes": ["By Löwdin's projections, Ru's d orbitals hold 7.23 electrons. These counts move charge from anions to cations, so they compare only between sites with like neighbours, and to about 0.03 electron."]}, "run_times": {"this_property": ["r²SCAN single point with electric field gradients (8 atoms, 2,662 k-points): 9 s on 16 vCPUs (AMD EPYC).", "r²SCAN single point with electric field gradients (8 atoms, 1,372 k-points): 17 s on 4 vCPUs (AMD EPYC).", "r²SCAN single point (8 atoms, 686 k-points): 10 s on 4 vCPUs (AMD EPYC).", "Together these used 4.2 vCPU-minutes."]}}